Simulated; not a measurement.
{"formula": "RbKNa2S2", "space_group": "P4mm", "property": "relaxed structure and formation energy", "method": {"name": "r²SCAN+rVV10", "program": "dft"}, "notes": ["A learned potential took the relaxation's first steps, and DFT finished it. No distortion of lower symmetry was looked for, except any that an order of spins or orbitals brings, so the crystal may be unstable against one.", "The hull is built from a list of measured and predicted phases of these elements, in the same method. Most of those were relaxed by a learned potential and then loosely by DFT, which in a few left the potential's cell as it was.", "A label such as S1 counts that element's sites, in the structure's order.", "The formation energy is relative to bcc Rb, bcc K, bcc Na and orthorhombic S₈.", "Our list of phases has no other structure of this formula, so none was compared.", "The gap in r²SCAN+rVV10 is typically 20 to 30% too narrow, by our tests."], "values": {"formation_energy_eV_per_atom": -1.294, "energy_above_hull_meV_per_atom": 9, "cohesive_energy_eV_per_atom": 2.99, "band_gap_eV": 3.0, "gap_is_direct": false, "least_direct_gap_eV": 3.06, "density_g_per_cm3": 2.47, "volume_Å3_per_atom": 26.34, "magnetic_order": "none", "dimensions_of_bonding": 3, "is_polar": true, "nearest_neighbours_Å": {"Na–S": 2.79, "K–S": 3.24, "Rb–S": 3.25}, "neighbours": {"Rb": "5 S (1 at 3.25 and 4 at 3.42 Å) [RbS₅ square pyramid]", "K": "5 S (1 at 3.24 and 4 at 3.43 Å) [KS₅ square pyramid]", "Na": "4 S at 2.79 Å [NaS₄ tetrahedron]", "S1": "4 Na at 2.79 Å, 1 Rb at 3.25 Å and 4 K at 3.43 Å", "S2": "4 Na at 2.79 Å, 1 K at 3.24 Å and 4 Rb at 3.42 Å"}, "shortest_distances_of_other_pairs_Å": {"Na–Na": 3.26, "K–Na": 3.49, "Rb–Na": 3.49, "Rb–K": 3.93}, "lowest_mixture_of_other_formulas": [{"formula": "KNaS", "space_group": "Pnma", "share_of_atoms": 0.5, "formation_energy_eV_per_atom": -1.309, "structure_is_from": "the Materials Project"}, {"formula": "RbNaS", "space_group": "P4/nmm", "share_of_atoms": 0.5, "formation_energy_eV_per_atom": -1.297, "structure_is_from": "the Materials Project"}], "energy_above_that_mixture_meV_per_atom": 9}, "structure": {"cell": {"a": 4.61, "c": 7.435}, "sites": [["Rb", "1a", 0, 0, 0], ["K", "1b", 0.5, 0.5, 0.2956], ["Na", "2c", 0.5, 0, 0.6475], ["S", "1a", 0, 0, 0.437], ["S", "1b", 0.5, 0.5, 0.8594]], "relaxed_in": "r²SCAN+rVV10", "before_relaxation": {"source": "a calculated one from the Open Quantum Materials Database", "space_group": "P4mm", "cell": {"a": 4.626, "c": 7.561}, "sites": [["Rb", "1a", 0, 0, 0], ["K", "1b", 0.5, 0.5, 0.2914], ["Na", "2c", 0.5, 0, 0.6449], ["S", "1a", 0, 0, 0.4321], ["S", "1b", 0.5, 0.5, 0.86]]}}, "notes_on_the_results": {"notes": ["Through its 4 S, Na shares edges with 4 Na, and corners with 4 Na (Na–S–Na 111 to 112°). That count leaves out Rb and K.", "No moments survive from a start with parallel spins.", "The band gap is indirect, from Z to Γ. The least direct gap lies at Γ."], "on_the_method": {"known_error": "On compounds with a large volume per atom in our tests, it missed measured formation enthalpies by 0.06 eV per atom and volumes by 1.7% on average. Its competing phases and elements may have used any of our builds. Put on one zero, their energies agreed within 0.13 meV per atom in nine of ten, but about one magnetic run in fifty ended in another state."}}, "run_times": {"relaxation_and_ground_state": ["The learned potential PET-MAD, first guess at the structure, which DFT may not use (6 atoms): 13 s on 4 vCPUs (AMD EPYC).", "r²SCAN+rVV10 single point, 2 runs (6 atoms): 7 s (75 k-points, spin-polarised) and 8 s (256 k-points) on 4 vCPUs (AMD EPYC).", "r²SCAN+rVV10 relaxation (6 atoms, 75 k-points, 5 steps): 10 s on 4 vCPUs (AMD EPYC).", "r²SCAN+rVV10 single point with band energies, 2 runs (6 atoms, 75 k-points): 5 s (bands at 12 k-points) and 8 s (bands at 63 k-points) on 4 vCPUs (AMD EPYC).", "Together these used 3.4 vCPU-minutes."]}}